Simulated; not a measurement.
{"property": "migration barrier of a dopant or an impurity", "host": "SnO", "host_structure": "tetragonal", "guest": "Si", "defect": "interstitial Si", "charge": 0, "unpaired_electrons": 0, "choice_of_charge": "A rough first look in r²SCAN tried the charges +4, +2 and 0. This one was taken as the lowest of those over part of the gap. It needn't be the stable one at a given Fermi level.", "definition": "The highest point of the lowest path that was found on which the guest can travel without end in at least one direction, counted from the defect's lowest form (a form is a relaxed local minimum), at a fixed charge and spin. As for diffusion in equilibrium, the path needn't pass through that form, though a guest that starts there has to get out of it first. The guest may take a host atom's site while that atom stays beside it (within 3.3 Å for the lowest form, unless the path has a lower one, and about 4.7 Å on the way, or 0.3 Å more in the larger cell). It leaves out the energy to form the defect, and any trapping at others.", "method": "Plane-wave PAW DFT in our DFT code, on the host's r²SCAN lattice, with the supercell fixed and all atoms free. Forms were relaxed from many starts and joined by climbing-image elastic bands, in r²SCAN at 420 eV, in 64 sites with one mean-value k-point. The search then went on from its low forms and hops in 216 sites with one mean-value k-point. In all it took 286 relaxations and 266 bands in r²SCAN. r²SCAN's barrier is from single points on the deciding structures, at 520 eV with 2×2×2 k-points. HSE06's adds to each of those the change from r²SCAN to HSE06 in the 64-site cell, where both relaxed the forms and the bands. HSE06 had no search of its own. The barrier has no spin polarisation. Single points at 420 eV, with the searches' k-points, then tested the lowest form and the highest saddle against r²SCAN's triplet and, if that lay under 2.5 eV above, against a start with opposite spins. Warnings about magnetism can come from those. There is no zero-point, thermal, spin–orbit or added dispersion term.", "known_errors": "Against measured barriers of interstitials, r²SCAN missed 13 in covalent semiconductors, mostly silicon, by 0.11 eV on average (at worst 0.75 too low); 5 of H, Li and He in TiO₂, SnO₂ and In₂O₃ by 0.42 eV on average (at worst 1.15 too low); and 10 loosely measured ones, most in nitrides, by 0.43 eV on average (at worst 1.15 too low). HSE06 did about as well. None was of a halogen or in HfO₂, ZrO₂ or Al₂O₃, and a measured barrier can include trapping or be along a harder direction. The search can miss a lower form or path. A second one, with other random starts and twice the effort, moved 3 of 97 barriers by over 0.1 eV. VASP, on the same structures, came within 0.02 eV of 18 r²SCAN barriers of closed-shell defects in hosts with a gap, on average, and 0.11 at worst.", "doubts": ["Some of these results are doubtful; see the notes after them."], "migration_barrier_eV": {"r2SCAN": 1.9, "HSE06": 2.07}, "r2SCAN_barrier_is_for_travel": "within the (0 0 1) plane", "directions": {"about": "These are r²SCAN's as relaxed, and those by extent count from form A. Directions and planes are in the conventional cell, and stand for their equivalents, which together may span more dimensions than one path does. All but the lowest had a lighter search, and so are upper bounds.", "r2SCAN_barriers_by_extent_of_travel_eV": {"within the (0 0 1) plane": 1.89}}, "path": {"about": "Structures and energies here are r²SCAN's as relaxed, before the final single points, and energies count from form A. A letter stands for all of a form's copies by symmetry, and a hop may be taken either way. Up to five of the lowest forms are listed, with those on the path. Other atoms than those named may lie well off their sites.", "forms": {"A": {"r2SCAN_energy_eV": 0.0, "is": "Si between the sites, with a displaced Sn atom 2.5 Å from it. Nearest to the guest are 4 O at 1.71 to 1.84 Å."}, "B": {"r2SCAN_energy_eV": 0.0, "is": "Si 0.9 Å from a site of Sn, with a displaced Sn atom 2.9 Å from it. Nearest to the guest are 4 O at 1.60 to 1.66 Å."}, "C": {"r2SCAN_energy_eV": 0.02, "is": "Si 0.8 Å from a site of Sn, with a displaced Sn atom 3.0 Å from it. Nearest to the guest are 4 O at 1.61 to 1.66 Å."}, "D": {"r2SCAN_energy_eV": 0.02, "is": "Si between the sites, with a displaced Sn atom 2.5 Å from it. Nearest to the guest are 3 O at 1.65 to 1.69 Å."}, "E": {"r2SCAN_energy_eV": 0.06, "is": "Si 0.8 Å from a site of Sn, with a displaced Sn atom 2.8 Å from it. Nearest to the guest are 4 O at 1.61 to 1.65 Å."}, "F": {"r2SCAN_energy_eV": 1.08, "is": "Si 1.0 Å from a site of O. Nearest to the guest are 2 O at 1.65 to 1.67 Å."}, "G": {"r2SCAN_energy_eV": 1.09, "is": "Si 1.0 Å from a site of O. Nearest to the guest are 3 O at 1.64 to 1.76 Å."}}, "hops": [{"hop": 1, "between": ["A", "D"], "largest_moves": "O by 0.7 Å, O by 0.6 Å, O by 0.5 Å and Si by 0.5 Å", "r2SCAN_energies_along_it_eV": [0.0, 0.01, 0.0, 0.06, 0.02]}, {"hop": 2, "between": ["F", "D"], "largest_moves": "Si by 1.7 Å and Sn by 1.1 Å", "r2SCAN_energies_along_it_eV": [1.08, 1.28, 1.7, 1.74, 1.89, 0.68, 0.16, 0.02], "is_the_highest": true}, {"hop": 3, "between": ["F", "G"], "largest_moves": "O by 0.7 Å and Si by 0.5 Å", "r2SCAN_energies_along_it_eV": [1.07, 1.12, 1.25, 1.12, 1.09]}], "a_sequence_of_hops_that_repeats": [1, 2, 3, 3, 2, 1], "at_the_highest_saddle": "Nearest to the guest are 2 O at 1.62 Å.", "in_HSE06": "Its value is from another path than this one, which comes close in r²SCAN."}, "r2SCAN_as_relaxed_by_sites_in_the_supercell_eV": {"64": 2.01, "216": 1.89, "64, for the larger cell's form and saddle": 1.71}, "structures": {"about": "The cells are the host's r²SCAN ones. The atoms are those within 4.5 Å of the guest, in Å from it, as r²SCAN relaxed them. The saddle needn't lie beside the lowest form.", "space_group": "P4/nmm (129)", "conventional_cell_ang": [[3.808, 0.0, 0.0], [0.0, 3.808, 0.0], [0.0, 0.0, 4.94]], "supercell_ang": [[-11.423, 11.423, 0.0], [-11.423, -11.423, 0.0], [11.423, 0.0, 14.819]], "lowest_form": ["Si 0.00 0.00 0.00", "O -0.01 -1.60 -0.58", "O 0.00 1.61 -0.58", "O 1.81 0.00 -0.32", "O -1.81 0.01 -0.31", "Sn 0.00 0.00 2.50", "Sn 2.01 -1.96 -1.41", "Sn -2.01 1.97 -1.41", "Sn -2.02 -1.96 -1.40", "Sn 2.02 1.97 -1.40", "Sn 3.73 0.01 1.05", "Sn -3.74 -0.01 1.05", "Sn 0.00 0.00 -3.90", "Sn -0.02 -3.81 1.10", "Sn 0.02 3.81 1.11", "O 1.80 -3.72 -0.11", "O -1.81 3.72 -0.10", "O -1.82 -3.73 -0.11", "O 1.82 3.73 -0.10", "O 3.80 -1.90 -0.09", "O 3.80 1.90 -0.08", "O -3.80 -1.90 -0.08", "O -3.80 1.90 -0.09"], "highest_saddle": ["Si 0.00 0.00 0.00", "O -0.58 1.29 -0.79", "O 1.25 -0.54 -0.89", "Sn -0.98 -1.67 1.52", "O -2.56 -0.79 -0.94", "O -0.58 -2.85 -0.34", "Sn 1.74 1.32 -2.10", "Sn -0.54 3.13 0.50", "Sn -2.59 1.10 -1.88", "O 1.51 2.95 -0.70", "Sn 3.35 -0.82 0.54", "Sn 1.26 0.88 3.18", "Sn 1.28 -2.87 -1.66", "O 3.38 1.00 -0.75", "O -2.45 3.12 -0.54", "Sn -2.37 -2.79 -1.69", "O 3.12 -2.65 -0.56", "Sn -2.45 0.91 3.22", "Sn -4.15 -0.86 0.56", "Sn 3.34 2.91 0.53", "Sn -0.52 -0.82 -4.37", "O -4.31 1.15 -0.58"]}, "notes_on_the_results": {"doubts": ["In r²SCAN a form with the displaced host atom further from the guest, or the host further rearranged, lies up to 0.2 eV below the lowest compact form. It isn't the zero here, so the barrier may be too low by that much, or the defect may break up before it travels.", "In r²SCAN, at the lowest form, the triplet lies only +0.07 eV from the closed shell before it relaxes, and no path was calculated in it. So this barrier may be an excited spin's."]}, "warnings_in_any_run_including_those_set_aside": {"cutoff_below_recommended": "The cutoff of 420 eV is below the recommended 500 eV.", "neb_end_point": "The last end point is at least 0.016 eV higher than another geometry on the same side of the energy maximum, so the barrier from this end point is underestimated.", "barrier_in_doubt": "The path is highest at an end point, so it has no barrier, to the accuracy of force_tolerance.", "lost_moment": "An atom or the cell lost its initial magnetic moment.", "gap_may_close": "The band gap may be spurious or overestimated because this calculation uses exact exchange with too few k-points."}, "run_times": ["a first look at one charge, with several r²SCAN relaxations side by side, in our DFT code (65 atoms): 444 s on 16 vCPUs (AMD EPYC).", "a stretch of the search, which is many r²SCAN relaxations and elastic bands, in our DFT code, 15 runs (65 to 217 atoms): 4,355 to 7,972 s each on 16 vCPUs (AMD EPYC).", "r²SCAN single point, in our DFT code, 2 runs (65 atoms): 15 to 17 s each on 16 vCPUs (AMD EPYC).", "r²SCAN single point, at the higher cutoff and on the finer mesh, in our DFT code, 5 runs (217 atoms): 324 to 389 s each on 16 vCPUs (AMD EPYC).", "relaxations in r²SCAN and then in HSE06, in our DFT code, 3 runs (65 atoms): 76 to 111 s each on 16 vCPUs (AMD EPYC).", "elastic bands in r²SCAN and then in HSE06, with their ends' relaxations, in our DFT code, 2 runs (65 atoms): 552 to 1,111 s each on 16 vCPUs (AMD EPYC).", "HSE06 single point, in our DFT code (65 atoms): 38 s on 16 vCPUs (AMD EPYC).", "r²SCAN single points that test a closed shell against spin-polarised states, in our DFT code (217 atoms): 1,124 s on 16 vCPUs (AMD EPYC).", "r²SCAN and HSE06 single points that test a closed shell against spin-polarised states, in our DFT code, 2 runs (65 atoms): 284 to 470 s each on 16 vCPUs (AMD EPYC)."]}